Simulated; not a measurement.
{"formula": "Y2Ni2Ga7Ge", "space_group": "I4mm", "property": "electric field gradients and quadrupole couplings", "method": {"name": "r²SCAN", "program": "our DFT code", "known_error": "In our tests on 74 crystals, 83 quadrupole couplings of various elements lay typically 10% from the measured ones, and within 25% four times in five, though small ones can be far off."}, "notes": ["The gradients are for atoms at rest. Vzz is the tensor's principal value of largest size. A coupling is the size of eQVzz/h, for the isotope's tabulated quadrupole moment Q (Stone, IAEA, INDC(NDS)-0833, 2021). A site's number counts its element's sites in the structure's order."], "caution": "Some of these results are doubtful; see the notes after them.", "structure": {"cell": {"a": 4.165, "c": 23.908}, "sites": [["Y", "2a", 0, 0, 0], ["Y", "2a", 0, 0, 0.2977], ["Ni", "2a", 0, 0, 0.1426], ["Ni", "2a", 0, 0, 0.8623], ["Ga", "2a", 0, 0, 0.767], ["Ga", "4b", 0, 0.5, 0.0905], ["Ga", "4b", 0, 0.5, 0.1989], ["Ga", "4b", 0, 0.5, 0.4034], ["Ge", "2a", 0, 0, 0.4988]], "relaxed_in": "r²SCAN", "starting_structure": "a calculated one, made by putting other elements into a structure from the Materials Project or the Crystallography Open Database and relaxing it with the learned potential PET-OMat"}, "values": {"sites": {"Y1": {"Vzz_1e21_V_per_m2": -0.28, "asymmetry": 0.0}, "Y2": {"Vzz_1e21_V_per_m2": 3.42, "asymmetry": 0.0}, "Ni1": {"Vzz_1e21_V_per_m2": -0.38, "asymmetry": 0.0, "isotope": "61Ni", "quadrupole_coupling_size_MHz": 1.5, "highest_NQR_line_MHz": 0.75}, "Ni2": {"Vzz_1e21_V_per_m2": -0.8, "asymmetry": 0.0, "isotope": "61Ni", "quadrupole_coupling_size_MHz": 3.12, "highest_NQR_line_MHz": 1.56}, "Ga1": {"Vzz_1e21_V_per_m2": -4.14, "asymmetry": 0.0, "Vzz_axis": "along c (towards a neighbouring Ni)", "isotope": "69Ga", "quadrupole_coupling_size_MHz": 17.1, "highest_NQR_line_MHz": 8.55}, "Ga2": {"Vzz_1e21_V_per_m2": 11.6, "asymmetry": 0.53, "Vzz_axis": "at right angles to c", "isotope": "69Ga", "quadrupole_coupling_size_MHz": 47.9, "highest_NQR_line_MHz": 25.0}, "Ga3": {"Vzz_1e21_V_per_m2": 7.97, "asymmetry": 0.14, "Vzz_axis": "at right angles to c", "isotope": "69Ga", "quadrupole_coupling_size_MHz": 33.0, "highest_NQR_line_MHz": 16.5}, "Ga4": {"Vzz_1e21_V_per_m2": -11.0, "asymmetry": 0.71, "Vzz_axis": "at right angles to c", "isotope": "69Ga", "quadrupole_coupling_size_MHz": 45.7, "highest_NQR_line_MHz": 24.6}, "Ge": {"Vzz_1e21_V_per_m2": 13.1, "asymmetry": 0.0, "isotope": "73Ge", "quadrupole_coupling_size_MHz": 62.2, "highest_NQR_line_MHz": 10.4}}}, "ground_state": {"method": "r²SCAN", "program": "our DFT code", "energy_above_hull_meV_per_atom": 16, "magnetic_order": "none"}, "notes_on_the_results": {"notes": ["By Löwdin's projections, Ga2's p orbital along the axis of Vzz holds 0.54 electrons, and the two across it 0.78 each on average; Ga3's p orbital along the axis of Vzz holds 0.59 electrons, and the two across it 0.79 each on average; Ga4's p orbital along the axis of Vzz holds 0.83 electrons, and the two across it 0.69 each on average. These counts move charge from anions to cations, so they compare only between sites with like neighbours, and to about 0.03 electron. In our tests such counts followed large changes of a gradient, but not always those of about 10%.", "The gradient at Ni1 and Ni2 is less sure than the known error says. In our repeats of gradients over 0.3 × 10²¹ V/m² that passed our other checks, our DFT code's and VASP's sizes differed by over a quarter at 17 of 48 sites of Ni and 12 of 44 of Ir, against 4% of all others.", "At Y1, Y2, Ni1, Ni2 and Ge, a coarser mesh of k-points may change the gradient by up to a quarter, or by 0.04 × 10²¹ V/m² where it is small."]}, "run_times": {"this_property": ["Our DFT code, r²SCAN single point with electric field gradients (12 atoms, 1,125 k-points): 25 s on 16 vCPUs (AMD EPYC).", "Our DFT code, r²SCAN single point with electric field gradients (12 atoms, 576 k-points): 52 s on 4 vCPUs (AMD EPYC).", "Our DFT code, r²SCAN single point (12 atoms, 576 k-points): 81 s on 4 vCPUs (AMD EPYC).", "Together these used 16 vCPU-minutes."]}}